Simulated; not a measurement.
{"formula": "RuRhPdPt", "space_group": "P4mm", "property": "Bader charges", "method": {"name": "r²SCAN, with Bader's analysis of the density", "program": "our DFT code", "known_error": "In our tests on over 100 crystals, our DFT code's and VASP's mean charges of an element differed by 0.01 e in the median, and by about 0.3 e at most, in perchlorates, where our DFT code's match a calculation with all the electrons."}, "notes": ["A Bader charge is not an oxidation state: in a salt it's usually smaller, and in an alloy it also counts how the atoms share the space.", "Our own script averages the atoms' charges, and gives any maximum of the density on a bond between two like atoms of a non-metal or metalloid to those atoms.", "Electrons between the atoms, as in an electride, count as an atom's unless the density has a maximum there.", "The values leave out spin–orbit coupling."], "structure": {"cell": {"a": 2.713, "c": 7.792}, "sites": [["Ru", "1a", 0, 0, 0], ["Rh", "1b", 0.5, 0.5, 0.2273], ["Pd", "1a", 0, 0, 0.4857], ["Pt", "1b", 0.5, 0.5, 0.7521]], "relaxed_in": "r²SCAN", "starting_structure": "a calculated one from the Alexandria database"}, "values": {"mean_charges_e": {"Ru": 0.32, "Rh": -0.04, "Pd": -0.02, "Pt": -0.26}, "mean_basin_volumes_Å3": {"Ru": 12.9, "Rh": 14.0, "Pd": 14.5, "Pt": 15.9}}, "ground_state": {"method": "r²SCAN", "program": "our DFT code", "energy_above_hull_meV_per_atom": 15, "magnetic_order": "none"}, "run_times": {"this_property": ["Our DFT code, r²SCAN single point with Bader charges (4 atoms, 3,468 k-points): 27 s on 4 vCPUs (AMD EPYC)."]}}